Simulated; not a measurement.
{"material": "amorphous Y₂O₃ on InGaAs₂", "family": "amorphous insulators on silicon, germanium and other cubic channels", "design": {"channel": "InGaAs2", "host": "Y", "guest": null, "share": 0.5, "nitrogen": 0}, "what": "one periodic stack of amorphous Y₂O₃ and InGaAs₂(001), with two interfaces", "formula": "Ga24In24Y54As40O93", "method": "A stack is periodic, with two abrupt interfaces on InGaAs₂(001), and has no native oxide, interlayer, hydrogen or fixed charge. Both of the channel's faces end in Ga and In. The insulator has just enough extra anions to take the electrons of the faces' cut bonds. The channel is an unstrained, ordered cell of eight atoms, and not a random alloy. The insulator was melted and quenched between the faces by the learned potential PET-MAD, with every mass set to 25 u, under restraints that keep the channel whole, its back bonds free of anions, the anions apart and the film unpolarised. Then r²SCAN relaxed it for up to about eight steps at one k-point, with the channel's inner planes held, and lined up the two sides by the potentials at their atoms. The insulator's edges are medians over 6 cells of the glass alone, which PET-MAD quenched and r²SCAN relaxed. They are from PBE0 with 1/ε∞ of exact exchange, in one snapshot of PET-MAD's zero-point and 300 K vibrations. The channel's edges are HSE06's at r²SCAN's lattice, with the valence edge raised as spin–orbit coupling raises r²SCAN's. The code is our DFT code, but for the channel's lattice and spin–orbit shift and the glass's ε∞, which are VASP's.", "check_against_measurements": {"summary": "This method failed its check, against internal photoemission from one group on 12 channels and photoemission from seven groups on silicon. Between channels, a change in the insulator's conduction edge over the channel's valence edge was 0.68 eV off (root mean square), where 0.5 was allowed and predicting no change gives 0.70. A change of insulator was 0.69 eV off for electrons, against 0.64, and 0.87 for holes, against 0.92. Without silica, both were about twice as far off as predicting no change. Against internal photoemission, the conduction edges of insulators other than silica lay 0.5 eV too low on silicon, on average, and 0.5 eV too high on germanium. Barriers for holes were 0.7 eV too high on average, and Al₂O₃'s and HfO₂'s on silicon 0.9 to 2.3 eV too high. Nine of the alloy channels weren't compared, SiGe among them. The channel's gap, which the barrier for electrons subtracts, is unchecked, as are the density, the permittivity and the bonds.", "properties": {}}, "caveats": ["The potential feels no long-range field, and it sets where the ions near the interface end up, and so the interface's dipole. Melting eight pairs again in r²SCAN moved their mean barriers by up to 0.7 eV, and the standard errors leave that out.", "A stack has a gap if r²SCAN gives it over 0.3 eV at its one k-point. The others are averaged in, and the mean is unsound if they are the majority.", "By our own rule, a cell is partly crystallised if its cations' strongest Bragg peak is over half a perfect crystal's. Glassy ones have 0.15 to 0.4 of it, and some lie between.", "The hybrid's gaps of these glasses can miss those of real films by about 2 eV either way. Silica's is 9.9 eV against a measured 8.9 (Afanas'ev and Stesmans, 2000)."], "this_stack": {"electron_barrier_ev": 2.413, "hole_barrier_ev": 2.53, "r2scan_gap_at_one_k_point_ev": 1.442}, "mean_of_all_stacks": {"electron_barrier_ev": 2.441, "hole_barrier_ev": 2.502, "percent_with_a_gap": 100.0}, "partly_crystallised": false, "strongest_bragg_peak_of_the_cations": 0.349, "mean_atom_of_the_channel_faces": {"bonds_to_insulator_anions": 2.062, "bonds_to_insulator_cations": 0.0, "bonds_along_the_face": 0.0, "share_with_under_four_bonds": 0.062}, "largest_force_left_ev_angstrom": 0.121, "quench_ps": 13.8, "structure_from_learned_potential": {"lattice_angstrom": [[11.782, 0.0, 0.0], [0.0, 11.782, 0.0], [0.0, 0.0, 33.068]], "sites_fractional": [["Ga", 0.9847, 0.9896, 0.4295], ["In", 0.3016, 0.2927, 0.4484], ["Ga", 0.0051, 0.4994, 0.4484], ["In", 0.2907, 0.7889, 0.448], ["Ga", 0.5181, 0.0, 0.4384], ["In", 0.7729, 0.3253, 0.4542], ["Ga", 0.514, 0.4957, 0.4374], ["In", 0.7353, 0.7024, 0.4524], ["As", 0.1293, 0.3762, 0.4062], ["As", 0.3962, 0.1357, 0.3998], ["As", 0.1266, 0.8727, 0.3976], ["As", 0.3876, 0.6328, 0.4027], ["As", 0.6316, 0.3763, 0.3952], ["As", 0.8766, 0.148, 0.4053], ["As", 0.6336, 0.8605, 0.4032], ["As", 0.8936, 0.6265, 0.402], ["Ga", 0.0057, 0.253, 0.3582], ["In", 0.2588, 0.0107, 0.3557], ["Ga", 0.0013, 0.751, 0.3551], ["In", 0.2506, 0.5039, 0.3575], ["Ga", 0.5053, 0.251, 0.3542], ["In", 0.7546, 0.0046, 0.358], ["Ga", 0.5059, 0.7534, 0.3567], ["In", 0.7614, 0.5105, 0.3542], ["As", 0.1151, 0.125, 0.3117], ["As", 0.385, 0.375, 0.3117], ["As", 0.1151, 0.625, 0.3117], ["As", 0.385, 0.875, 0.3117], ["As", 0.6151, 0.125, 0.3117], ["As", 0.885, 0.375, 0.3117], ["As", 0.6151, 0.625, 0.3117], ["As", 0.885, 0.875, 0.3117], ["Ga", 0.0, 0.0, 0.2672], ["In", 0.25, 0.25, 0.2672], ["Ga", 0.0, 0.5, 0.2672], ["In", 0.25, 0.75, 0.2672], ["Ga", 0.5, 0.0, 0.2672], ["In", 0.75, 0.25, 0.2672], ["Ga", 0.5, 0.5, 0.2672], ["In", 0.75, 0.75, 0.2672], ["As", 0.1151, 0.375, 0.2227], ["As", 0.385, 0.125, 0.2227], ["As", 0.1151, 0.875, 0.2227], ["As", 0.385, 0.625, 0.2227], ["As", 0.6151, 0.375, 0.2227], ["As", 0.885, 0.125, 0.2227], ["As", 0.6151, 0.875, 0.2227], ["As", 0.885, 0.625, 0.2227], ["Ga", 0.0, 0.25, 0.1781], ["In", 0.25, 0.0, 0.1781], ["Ga", 0.0, 0.75, 0.1781], ["In", 0.25, 0.5, 0.1781], ["Ga", 0.5, 0.25, 0.1781], ["In", 0.75, 0.0, 0.1781], ["Ga", 0.5, 0.75, 0.1781], ["In", 0.75, 0.5, 0.1781], ["As", 0.1151, 0.125, 0.1336], ["As", 0.385, 0.375, 0.1336], ["As", 0.1151, 0.625, 0.1336], ["As", 0.385, 0.875, 0.1336], ["As", 0.6151, 0.125, 0.1336], ["As", 0.885, 0.375, 0.1336], ["As", 0.6151, 0.625, 0.1336], ["As", 0.885, 0.875, 0.1336], ["Ga", 0.9995, 0.0055, 0.091], ["In", 0.2458, 0.2486, 0.0863], ["Ga", 0.9923, 0.5028, 0.088], ["In", 0.2525, 0.7475, 0.088], ["Ga", 0.5081, 0.9946, 0.0874], ["In", 0.7486, 0.2496, 0.0896], ["Ga", 0.4951, 0.5071, 0.0887], ["In", 0.741, 0.7555, 0.0865], ["As", 0.0959, 0.3712, 0.0409], ["As", 0.375, 0.1115, 0.0397], ["As", 0.1057, 0.8737, 0.0478], ["As", 0.3767, 0.6291, 0.0357], ["As", 0.6031, 0.3733, 0.0485], ["As", 0.8885, 0.1285, 0.0448], ["As", 0.601, 0.8687, 0.0391], ["As", 0.8665, 0.6142, 0.0416], ["Ga", 0.9582, 0.2661, 0.9941], ["In", 0.2435, 0.9644, 0.9968], ["Ga", 0.9788, 0.7586, 0.006], ["In", 0.239, 0.4867, 0.9973], ["Ga", 0.4779, 0.2642, 0.0038], ["In", 0.7739, 0.9766, 0.0077], ["Ga", 0.4144, 0.7205, 0.967], ["In", 0.7253, 0.4801, 0.9956], ["O", 0.607, 0.8273, 0.7241], ["O", 0.1972, 0.1403, 0.7288], ["Y", 0.7396, 0.7516, 0.682], ["Y", 0.022, 0.7658, 0.5003], ["Y", 0.7153, 0.9713, 0.7469], ["O", 0.9184, 0.42, 0.5858], ["O", 0.6855, 0.34, 0.6175], ["Y", 0.5252, 0.2193, 0.5122], ["O", 0.1681, 0.9945, 0.8514], ["Y", 0.2445, 0.2273, 0.5661], ["O", 0.7273, 0.0684, 0.9578], ["O", 0.7834, 0.8658, 0.7968], ["O", 0.0691, 0.5897, 0.4875], ["Y", 0.804, 0.7532, 0.568], ["O", 0.0353, 0.6801, 0.8754], ["O", 0.0541, 0.7134, 0.9599], ["O", 0.2561, 0.7707, 0.8714], ["O", 0.0311, 0.234, 0.9455], ["Y", 0.609, 0.2327, 0.7574], ["O", 0.4029, 0.9219, 0.4647], ["Y", 0.9667, 0.5732, 0.8204], ["O", 0.5769, 0.3259, 0.8846], ["Y", 0.3787, 0.4334, 0.7813], ["O", 0.8744, 0.4258, 0.6756], ["Y", 0.9096, 0.7792, 0.917], ["Y", 0.662, 0.4267, 0.8381], ["O", 0.1762, 0.3898, 0.6889], ["O", 0.8778, 0.8542, 0.9787], ["O", 0.9022, 0.9043, 0.6006], ["O", 0.3663, 0.8822, 0.7312], ["O", 0.3128, 0.1865, 0.498], ["O", 0.3587, 0.4763, 0.8592], ["Y", 0.9831, 0.7733, 0.7343], ["O", 0.5375, 0.7825, 0.9428], ["O", 0.7864, 0.5631, 0.8106], ["O", 0.8418, 0.355, 0.9697], ["O", 0.8225, 0.6627, 0.7346], ["Y", 0.7993, 0.2668, 0.5655], ["O", 0.7828, 0.1354, 0.7275], ["Y", 0.7131, 0.2326, 0.9215], ["Y", 0.0357, 0.3612, 0.6419], ["Y", 0.9157, 0.2837, 0.8284], ["O", 0.7128, 0.9048, 0.5482], ["Y", 0.7785, 0.5106, 0.6264], ["O", 0.1054, 0.7162, 0.6857], ["O", 0.5522, 0.2582, 0.9568], ["Y", 0.7981, 0.4729, 0.7443], ["Y", 0.3434, 0.4685, 0.5866], ["O", 0.3966, 0.088, 0.5652], ["Y", 0.7711, 0.9859, 0.8496], ["O", 0.1479, 0.5242, 0.6149], ["O", 0.0066, 0.1815, 0.7791], ["Y", 0.3111, 0.2397, 0.6869], ["Y", 0.2904, 0.94, 0.8993], ["Y", 0.2293, 0.57, 0.675], ["O", 0.5186, 0.3266, 0.8055], ["O", 0.1299, 0.9403, 0.6407], ["O", 0.3254, 0.2667, 0.8983], ["O", 0.5415, 0.0604, 0.7308], ["O", 0.6878, 0.6045, 0.5741], ["Y", 0.7725, 0.0158, 0.5044], ["O", 0.3682, 0.6067, 0.9309], ["O", 0.6353, 0.6016, 0.6598], ["Y", 0.4075, 0.6596, 0.8515], ["O", 0.6045, 0.0927, 0.6467], ["O", 0.8339, 0.6071, 0.9208], ["Y", 0.683, 0.7067, 0.7909], ["O", 0.4038, 0.8375, 0.6299], ["O", 0.3454, 0.0595, 0.6644], ["Y", 0.9349, 0.4514, 0.9179], ["O", 0.3503, 0.2924, 0.6219], ["Y", 0.1875, 0.1299, 0.8029], ["Y", 0.0046, 0.0636, 0.5927], ["Y", 0.2222, 0.2402, 0.9497], ["O", 0.6858, 0.331, 0.5094], ["Y", 0.0324, 0.0838, 0.8934], ["Y", 0.5082, 0.9504, 0.6773], ["Y", 0.2963, 0.0061, 0.5116], ["O", 0.3699, 0.0994, 0.812], ["O", 0.1981, 0.8426, 0.4971], ["O", 0.8616, 0.6843, 0.6335], ["Y", 0.6016, 0.9596, 0.9282], ["O", 0.4825, 0.3529, 0.5573], ["O", 0.8606, 0.9019, 0.7068], ["Y", 0.7237, 0.0034, 0.6057], ["O", 0.1932, 0.0529, 0.9423], ["Y", 0.456, 0.4164, 0.9224], ["Y", 0.2034, 0.3744, 0.8606], ["Y", 0.4861, 0.174, 0.8599], ["Y", 0.5868, 0.5029, 0.5324], ["O", 0.2063, 0.4003, 0.5465], ["Y", 0.5302, 0.2233, 0.6084], ["O", 0.1718, 0.0382, 0.559], ["O", 0.2991, 0.8311, 0.9581], ["O", 0.6465, 0.0949, 0.8837], ["O", 0.6344, 0.0577, 0.8026], ["O", 0.608, 0.0819, 0.4738], ["Y", 0.524, 0.483, 0.6959], ["O", 0.91, 0.407, 0.4766], ["O", 0.3992, 0.5596, 0.6417], ["O", 0.4459, 0.3839, 0.4691], ["O", 0.6444, 0.1491, 0.561], ["O", 0.5891, 0.6026, 0.8572], ["O", 0.6068, 0.5163, 0.9511], ["Y", 0.9635, 0.0777, 0.7268], ["O", 0.5036, 0.7898, 0.8054], ["O", 0.0241, 0.4343, 0.859], ["Y", 0.6561, 0.6621, 0.9137], ["O", 0.9688, 0.4394, 0.7719], ["O", 0.7277, 0.8454, 0.8961], ["Y", 0.0822, 0.3239, 0.7426], ["O", 0.3414, 0.6163, 0.7953], ["O", 0.9834, 0.2304, 0.6909], ["O", 0.6691, 0.3612, 0.7112], ["O", 0.2218, 0.3334, 0.7929], ["O", 0.1044, 0.2148, 0.8561], ["O", 0.0473, 0.7108, 0.7899], ["O", 0.361, 0.5519, 0.721], ["O", 0.7565, 0.3284, 0.7916], ["O", 0.8751, 0.136, 0.8657], ["Y", 0.4693, 0.9716, 0.7833], ["O", 0.158, 0.4626, 0.9355], ["Y", 0.2166, 0.96, 0.7055], ["Y", 0.0245, 0.7764, 0.6268], ["O", 0.8858, 0.1186, 0.5392], ["O", 0.8086, 0.3664, 0.8804], ["Y", 0.432, 0.7078, 0.7496], ["O", 0.8472, 0.1517, 0.6197], ["O", 0.9597, 0.9131, 0.8744], ["O", 0.0789, 0.9355, 0.7493], ["O", 0.4511, 0.5986, 0.5598], ["O", 0.8327, 0.7253, 0.5028], ["Y", 0.0584, 0.5122, 0.5539], ["Y", 0.2964, 0.973, 0.6101], ["O", 0.5813, 0.5776, 0.7522], ["O", 0.0983, 0.2229, 0.6057], ["O", 0.4376, 0.3235, 0.7227], ["O", 0.6141, 0.5783, 0.4703], ["Y", 0.0946, 0.8252, 0.8373], ["O", 0.9262, 0.9275, 0.4741], ["O", 0.6446, 0.8467, 0.6341], ["Y", 0.1812, 0.653, 0.9195], ["Y", 0.7862, 0.2497, 0.6738], ["Y", 0.5173, 0.6914, 0.6138], ["O", 0.352, 0.3516, 0.9803], ["O", 0.0107, 0.7064, 0.5626], ["O", 0.447, 0.0133, 0.8961]]}, "structure_after_r2scan": {"lattice_angstrom": [[11.782, 0.0, 0.0], [0.0, 11.782, 0.0], [0.0, 0.0, 33.068]], "sites_fractional": [["Ga", 0.9827, 0.9832, 0.4311], ["In", 0.299, 0.2894, 0.4498], ["Ga", 0.0019, 0.4949, 0.4491], ["In", 0.287, 0.7809, 0.4489], ["Ga", 0.5122, 0.9944, 0.4374], ["In", 0.7733, 0.3187, 0.4547], ["Ga", 0.5121, 0.4911, 0.4364], ["In", 0.7327, 0.6948, 0.4526], ["As", 0.1272, 0.3724, 0.4069], ["As", 0.3938, 0.1346, 0.3998], ["As", 0.1255, 0.8682, 0.3984], ["As", 0.3864, 0.6296, 0.4026], ["As", 0.6315, 0.3701, 0.3957], ["As", 0.8776, 0.1441, 0.4061], ["As", 0.6315, 0.8554, 0.4035], ["As", 0.8927, 0.6235, 0.4023], ["Ga", 0.0048, 0.2514, 0.3581], ["In", 0.2558, 0.0081, 0.3562], ["Ga", 0.9996, 0.7491, 0.3552], ["In", 0.2485, 0.5012, 0.3578], ["Ga", 0.5038, 0.2497, 0.3541], ["In", 0.7522, 0.0019, 0.3587], ["Ga", 0.5038, 0.7512, 0.3564], ["In", 0.7589, 0.5077, 0.3546], ["As", 0.1151, 0.125, 0.3117], ["As", 0.385, 0.375, 0.3117], ["As", 0.1151, 0.625, 0.3117], ["As", 0.385, 0.875, 0.3117], ["As", 0.6151, 0.125, 0.3117], ["As", 0.885, 0.375, 0.3117], ["As", 0.6151, 0.625, 0.3117], ["As", 0.885, 0.875, 0.3117], ["Ga", 0.0, 0.0, 0.2672], ["In", 0.25, 0.25, 0.2672], ["Ga", 0.0, 0.5, 0.2672], ["In", 0.25, 0.75, 0.2672], ["Ga", 0.5, 0.0, 0.2672], ["In", 0.75, 0.25, 0.2672], ["Ga", 0.5, 0.5, 0.2672], ["In", 0.75, 0.75, 0.2672], ["As", 0.1151, 0.375, 0.2227], ["As", 0.385, 0.125, 0.2227], ["As", 0.1151, 0.875, 0.2227], ["As", 0.385, 0.625, 0.2227], ["As", 0.6151, 0.375, 0.2227], ["As", 0.885, 0.125, 0.2227], ["As", 0.6151, 0.875, 0.2227], ["As", 0.885, 0.625, 0.2227], ["Ga", 0.0, 0.25, 0.1781], ["In", 0.25, 0.0, 0.1781], ["Ga", 0.0, 0.75, 0.1781], ["In", 0.25, 0.5, 0.1781], ["Ga", 0.5, 0.25, 0.1781], ["In", 0.75, 0.0, 0.1781], ["Ga", 0.5, 0.75, 0.1781], ["In", 0.75, 0.5, 0.1781], ["As", 0.1151, 0.125, 0.1336], ["As", 0.385, 0.375, 0.1336], ["As", 0.1151, 0.625, 0.1336], ["As", 0.385, 0.875, 0.1336], ["As", 0.6151, 0.125, 0.1336], ["As", 0.885, 0.375, 0.1336], ["As", 0.6151, 0.625, 0.1336], ["As", 0.885, 0.875, 0.1336], ["Ga", 0.9984, 0.0043, 0.0906], ["In", 0.2422, 0.2523, 0.086], ["Ga", 0.9933, 0.5011, 0.0871], ["In", 0.2494, 0.7508, 0.0892], ["Ga", 0.5063, 0.9951, 0.0874], ["In", 0.7432, 0.2542, 0.0887], ["Ga", 0.5031, 0.5024, 0.0901], ["In", 0.7432, 0.7526, 0.0863], ["As", 0.0975, 0.3733, 0.0381], ["As", 0.3772, 0.116, 0.0429], ["As", 0.1045, 0.8742, 0.0473], ["As", 0.3966, 0.6385, 0.0456], ["As", 0.6057, 0.3781, 0.0449], ["As", 0.8812, 0.1258, 0.0458], ["As", 0.5995, 0.8645, 0.0406], ["As", 0.8672, 0.6113, 0.042], ["Ga", 0.9442, 0.2573, 0.9932], ["In", 0.2399, 0.9832, 1.0], ["Ga", 0.9826, 0.7524, 0.0056], ["In", 0.2712, 0.4895, 0.009], ["Ga", 0.4724, 0.2644, 0.0029], ["In", 0.7701, 0.971, 0.0067], ["Ga", 0.3928, 0.7186, 0.974], ["In", 0.7288, 0.487, 0.9892], ["O", 0.6006, 0.8085, 0.7251], ["O", 0.1738, 0.1199, 0.7252], ["Y", 0.7305, 0.7366, 0.6803], ["Y", 0.0196, 0.7576, 0.5014], ["Y", 0.7073, 0.958, 0.746], ["O", 0.9072, 0.4044, 0.5856], ["O", 0.6726, 0.3252, 0.6161], ["Y", 0.521, 0.2133, 0.5098], ["O", 0.1473, 0.974, 0.8534], ["Y", 0.2335, 0.213, 0.5663], ["O", 0.7087, 0.0473, 0.956], ["O", 0.7785, 0.8514, 0.7957], ["O", 0.0666, 0.5824, 0.4888], ["Y", 0.7951, 0.7406, 0.567], ["O", 0.9991, 0.6486, 0.8764], ["O", 0.0461, 0.699, 0.9584], ["O", 0.2325, 0.7493, 0.8762], ["O", 0.0069, 0.2064, 0.9459], ["Y", 0.5922, 0.2134, 0.7555], ["O", 0.3968, 0.9169, 0.4639], ["Y", 0.938, 0.5582, 0.8166], ["O", 0.5574, 0.3016, 0.8818], ["Y", 0.3591, 0.4032, 0.7714], ["O", 0.8529, 0.4126, 0.6748], ["Y", 0.8901, 0.7556, 0.9206], ["Y", 0.6371, 0.4069, 0.8362], ["O", 0.1593, 0.3785, 0.6889], ["O", 0.8754, 0.8463, 0.98], ["O", 0.8904, 0.892, 0.6007], ["O", 0.3562, 0.8587, 0.7314], ["O", 0.3122, 0.1786, 0.4985], ["O", 0.2926, 0.5043, 0.8775], ["Y", 0.9736, 0.7603, 0.735], ["O", 0.5048, 0.7549, 0.9379], ["O", 0.7536, 0.5579, 0.8165], ["O", 0.8317, 0.3461, 0.9683], ["O", 0.8111, 0.647, 0.7355], ["Y", 0.7874, 0.2534, 0.5646], ["O", 0.7724, 0.1198, 0.7262], ["Y", 0.6952, 0.2111, 0.919], ["Y", 0.02, 0.3479, 0.6413], ["Y", 0.8917, 0.2638, 0.8259], ["O", 0.7041, 0.892, 0.547], ["Y", 0.7647, 0.4961, 0.624], ["O", 0.0964, 0.7053, 0.686], ["O", 0.5414, 0.2481, 0.9554], ["Y", 0.7733, 0.4554, 0.7394], ["Y", 0.3328, 0.4552, 0.5842], ["O", 0.3843, 0.0737, 0.5674], ["Y", 0.7541, 0.9641, 0.8504], ["O", 0.1334, 0.5107, 0.6144], ["O", 0.9919, 0.1656, 0.7783], ["Y", 0.2848, 0.2203, 0.6823], ["Y", 0.2681, 0.9215, 0.9043], ["Y", 0.216, 0.5564, 0.6727], ["O", 0.4948, 0.3106, 0.8019], ["O", 0.1171, 0.926, 0.6398], ["O", 0.3135, 0.2642, 0.8941], ["O", 0.5311, 0.0403, 0.73], ["O", 0.6748, 0.5941, 0.5729], ["Y", 0.764, 0.0033, 0.5029], ["O", 0.3122, 0.5903, 0.9567], ["O", 0.6236, 0.5861, 0.6582], ["Y", 0.3843, 0.6469, 0.8504], ["O", 0.5945, 0.0783, 0.6457], ["O", 0.8063, 0.5823, 0.9328], ["Y", 0.6767, 0.6977, 0.7838], ["O", 0.3914, 0.8213, 0.6295], ["O", 0.3326, 0.0399, 0.6639], ["Y", 0.918, 0.4325, 0.9132], ["O", 0.3386, 0.2799, 0.6201], ["Y", 0.168, 0.1086, 0.8039], ["Y", 0.9945, 0.0506, 0.592], ["Y", 0.1968, 0.2509, 0.9452], ["O", 0.6809, 0.3226, 0.509], ["Y", 0.0135, 0.0684, 0.8952], ["Y", 0.4976, 0.9348, 0.6759], ["Y", 0.2927, 0.9974, 0.5118], ["O", 0.3522, 0.0767, 0.8102], ["O", 0.1975, 0.831, 0.4994], ["O", 0.8498, 0.6691, 0.6324], ["Y", 0.5789, 0.9377, 0.9279], ["O", 0.4735, 0.3412, 0.5565], ["O", 0.8508, 0.8831, 0.7052], ["Y", 0.7132, 0.9902, 0.604], ["O", 0.1855, 0.0547, 0.9436], ["Y", 0.4462, 0.4066, 0.9192], ["Y", 0.1779, 0.3645, 0.8574], ["Y", 0.4594, 0.1528, 0.8607], ["Y", 0.5751, 0.4924, 0.5305], ["O", 0.192, 0.3853, 0.5462], ["Y", 0.5166, 0.2068, 0.6067], ["O", 0.1601, 0.0286, 0.5573], ["O", 0.3071, 0.8489, 0.9667], ["O", 0.6242, 0.0704, 0.8831], ["O", 0.6221, 0.0341, 0.8016], ["O", 0.6027, 0.0733, 0.4735], ["Y", 0.5088, 0.464, 0.6906], ["O", 0.9069, 0.4041, 0.4784], ["O", 0.3874, 0.5448, 0.6394], ["O", 0.4438, 0.3823, 0.4699], ["O", 0.6336, 0.1364, 0.5596], ["O", 0.5343, 0.5472, 0.8694], ["O", 0.5818, 0.5057, 0.9537], ["Y", 0.9575, 0.064, 0.7242], ["O", 0.4942, 0.7654, 0.8053], ["O", 0.9952, 0.4126, 0.8508], ["Y", 0.6319, 0.6406, 0.9128], ["O", 0.9423, 0.4272, 0.7675], ["O", 0.7066, 0.8208, 0.8972], ["Y", 0.0625, 0.3112, 0.7421], ["O", 0.3425, 0.5776, 0.7951], ["O", 0.9669, 0.2215, 0.6903], ["O", 0.6476, 0.3386, 0.7085], ["O", 0.2032, 0.3152, 0.7907], ["O", 0.0904, 0.1976, 0.8576], ["O", 0.0324, 0.6974, 0.7918], ["O", 0.3496, 0.5354, 0.7181], ["O", 0.7352, 0.3141, 0.789], ["O", 0.8564, 0.116, 0.8646], ["Y", 0.4578, 0.9507, 0.7825], ["O", 0.1121, 0.4175, 0.924], ["Y", 0.2056, 0.9373, 0.7046], ["Y", 0.0116, 0.7638, 0.627], ["O", 0.8757, 0.1052, 0.5388], ["O", 0.7858, 0.3469, 0.8781], ["Y", 0.424, 0.6832, 0.7489], ["O", 0.8371, 0.1385, 0.6185], ["O", 0.9401, 0.8926, 0.8794], ["O", 0.0673, 0.9203, 0.7482], ["O", 0.4391, 0.5868, 0.5582], ["O", 0.8307, 0.7137, 0.503], ["Y", 0.0459, 0.4992, 0.5529], ["Y", 0.2827, 0.9559, 0.6093], ["O", 0.5753, 0.5573, 0.7469], ["O", 0.095, 0.2048, 0.61], ["O", 0.4159, 0.3024, 0.7169], ["O", 0.6102, 0.5727, 0.4702], ["Y", 0.0712, 0.8037, 0.8425], ["O", 0.9217, 0.9176, 0.4747], ["O", 0.6333, 0.8333, 0.634], ["Y", 0.1619, 0.6042, 0.9167], ["Y", 0.7704, 0.2327, 0.6721], ["Y", 0.5064, 0.6773, 0.612], ["O", 0.3417, 0.3443, 0.9795], ["O", 0.0025, 0.6951, 0.5632], ["O", 0.424, 0.9925, 0.8957]]}, "definitions": "The barrier for holes is the channel's valence edge less the insulator's, and that for electrons is the insulator's conduction edge less the channel's. By our own rule, the glass's valence edge passes over one filled level for every 20 anions, which in oxides usually puts it 0.2 to 0.7 eV under the highest, and with nitrogen can put it further. Its conduction edge passes over up to as many empty levels that are spread over fewer than ten atoms.", "run_times": ["r²SCAN and HSE06 on the channel's crystal in our DFT code (8 atoms): 279 s on 16 vCPUs (AMD EPYC).", "melt, quench and vibrations of the glass with PET-MAD, 6 runs (100 atoms): 794 to 1,457 s each on 4 vCPUs (AMD EPYC, Intel Xeon).", "r²SCAN relaxation of the glass in our DFT code, 6 runs (100 atoms): 71 to 793 s each on 16 vCPUs (AMD EPYC, Intel Xeon).", "levels of the glass in our DFT code, once with HSE06 and twice with dielectric-dependent PBE0, 6 runs (100 atoms): 268 to 374 s each on 16 vCPUs (AMD EPYC, Intel Xeon).", "melt and quench of the insulator on the channel with PET-MAD, 10 runs (235 atoms): 1,057 to 1,634 s each on 16 vCPUs (AMD EPYC).", "r²SCAN relaxation of the stack in our DFT code, 10 runs (235 atoms): 208 to 559 s each on 16 vCPUs (AMD EPYC, Intel Xeon)."]}